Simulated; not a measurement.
{"formula": "Zr2PdGa3", "space_group": "Cm", "property": "optical response and colour of a metal", "method": {"name": "r²SCAN", "program": "dft", "known_error": "In our tests on 21 metals, its reflectance near 633 nm missed the measured one by 4 percentage points in the median, but by 19 to 28 in copper, TiN and AuAl₂, and in an earlier test by 38 in VN."}, "notes": ["The spectrum is that of independent particles, without local fields or spin–orbit coupling. The free electrons' damping isn't calculated, but taken as 0.1 eV. The transitions between bands are smeared by 0.1 eV, and their lifetimes, which would smooth peaks and dips, are left out.", "A reflectance is a flat surface's at normal incidence, and the colour is that of its mirror reflection in daylight. They and ε are means over polarisations. The film is free-standing and has that mean ε, and the sunlight is AM1.5G. The sphere is far smaller than the wavelength, and a value for a range is a mean over photon energy.", "The lowest plasmon is taken as the first energy at which ε₁ rises through zero with an ε₂ under 2, or under 5 if that zero is sharp. The strongest peak of energy loss can lie far higher. Over 8 eV ε₁ often grazes zero, so the plasmon can be many eV wide, and another zero could have counted. Its energy hasn't been tested against measurement."], "structure": {"cell": {"a": 10.007, "b": 4.222, "c": 6.599, "beta": 131.24}, "sites": [["Zr", "2a", 0, 0, 0], ["Zr", "2a", 0.0833, 0, 0.5842], ["Pd", "2a", 0.3725, 0, 0.1883], ["Ga", "2a", 0.377, 0, 0.5903], ["Ga", "2a", 0.6939, 0, 0.4154], ["Ga", "2a", 0.7047, 0, 0.9959]], "relaxed_in": "r²SCAN", "starting_structure": "a calculated one from the Alexandria database"}, "values": {"unscreened_plasma_energy_of_free_electrons_eV": 3.37, "least_unscreened_plasma_energy_over_polarisations_eV": 3.05, "polarisation_of_plasmon_and_onset": "in the direction in which the crystal conducts best", "lowest_plasmon_eV": 14.86, "interband_onset_eV": null, "reflectance_percent": {"450 nm": 47, "550 nm": 46, "633 nm": 49, "650 nm": 50}, "permittivity_at_633_nm": {"ε1": 4.3, "ε2": 18}, "interband_ε2": {"0.5 eV": 64, "0.75 eV": 42, "1 eV": 31, "1.25 eV": 23, "1.5 eV": 20, "2 eV": 18, "3 eV": 16, "5 eV": 11}, "colour_CIELAB": {"L*": 74, "a*": 1, "b*": 0, "C*": 1}, "sunlight_absorbed_by_an_opaque_piece_percent": 47, "daylight_through_a_10_nm_film_percent": 26, "width_of_hyperbolic_range_eV": 0.0, "absorption_of_a_small_sphere_in_water_um2_per_um3": {"400 to 700 nm": 13, "700 to 1350 nm": 5.7}, "mean_interband_ε2_from_800_to_2500_nm": 33}, "ground_state": {"method": "r²SCAN", "program": "dft", "energy_above_hull_meV_per_atom": 14, "magnetic_order": "none"}, "notes_on_the_results": {"notes": ["The free electrons' plasma energy is 3.37 eV (3.9 nearly perpendicular to the bc plane, 3.1 along b and 3.1 at 9° from c). The plasmon is given for light polarised in the direction in which the crystal conducts best. That polarisation's ε₁ first rises through zero at 0.97 eV, but with an ε₂ of 28 that is too damped to count as a plasmon. The lowest zero that is sharp, or has little loss, is the plasmon at 14.86 eV.", "Up to 8 eV, the mean ε₂ of the transitions between bands has a local peak of 73 at 0.4 eV. For light polarised in the direction in which the crystal conducts best, the ε₂ of the transitions between bands is already over 1 at 0.3 eV, the lowest energy that is looked at, so no onset is given. A clear window, in which it stays under 1 just above the plasmon, is looked for only where the plasmon lies under 5 eV.", "At 633 nm, by axis, ε is −1.9 + 16i at 9° from c, 6.7 + 16i along b and 8.0 + 23i nearly perpendicular to the bc plane. Depending on the polarisation, the reflectance runs from 45 to 52%, a contrast of 8 points by the unrounded values.", "The absorption of a small sphere of it in water has no strong, clear peak between 0.5 and 5 eV, but rises to 46 μm² per μm³ by 5 eV. The sphere's plasmon needs ε₁ near −3.5 and a small ε₂.", "From 0.69 eV to 1.48 eV, ε₁ is negative for one polarisation and positive for another, and that is the widest of several such stretches. But to count as hyperbolic it has to be larger in size than ε₂ in both, and no such range is 0.05 eV wide. Within that stretch it comes nearest at 1.15 eV, where ε is −6.4 + 30i at 8° from c and 4.8 + 23i nearly perpendicular to the bc plane."]}, "run_times": {"this_property": ["r²SCAN single point with independent-particle optics (6 atoms, 600 k-points, 300-point k-mesh for the optics, 88 bands, k·p interpolation between the k-points): 1.8 min on 4 vCPUs (AMD EPYC)."]}}